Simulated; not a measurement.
{"formula": "MgWO4", "space_group": "P2/c", "property": "how the gap and the moments change with volume and pressure", "method": {"name": "a calculation under pressure, starting from the crystal as relaxed in AM05", "program": "VASP 6.6.1", "run_in": "AM05", "as_run": ["VASP calculated the response to pressure, in AM05."], "in_general": "The crystal is held at 2% less and more volume, or 1% if its gap is narrow, with its shape and atoms relaxed, in the ground state's own method and magnetic order. The gap is that method's own, and not a hybrid's. No slope counts where the two sides differ widely, as when another band edge or spin state takes over. Our DFT code or VASP gives each cell's forces, stress, moments and levels. Our DFT code relaxes the atoms, and our own scripts do so for VASP, whose stress they correct for its cutoff. They also choose the cells and take differences."}, "values": {"gap's_slope_with_the_logarithm_of_the_volume_in_eV": -0.81, "gap's_slope_with_pressure_in_meV_per_GPa": 5.9, "least_direct_gap's_slope_with_the_logarithm_of_the_volume_in_eV": -1.08, "growth_of_the_moments_for_1%_more_volume_in_%": null, "bulk_modulus_under_hydrostatic_pressure_in_GPa": 136}, "structure": {"cell": {"a": 4.707, "b": 5.7, "c": 4.929, "beta": 90.64}, "sites": [["Mg", "2e", 0, 0.172, 0.25], ["W", "2f", 0.5, 0.6806, 0.25], ["O", "4g", 0.2427, 0.1242, 0.601], ["O", "4g", 0.2856, 0.3932, 0.0638]], "relaxed_in": "AM05", "starting_structure": "a measured one from the Crystallography Open Database"}, "notes_on_the_results": {"notes": ["VASP calculated the response to pressure, in AM05.", "Under pressure: with 2% less and more volume (steps of 0.02 in ln V), and the shape and atoms relaxed, the pressure changes by +2.86 and −2.59 GPa, which is a bulk modulus of 136 GPa. Each 1% of volume changes a by 0.36%, b by 0.39% and c by 0.26%.", "The AM05 gap changes by +16 meV when squeezed and by −16 meV when stretched, so dE/d ln V is −0.81 eV and dE/dP is 5.9 meV per GPa.", "The least direct gap changes by +22 meV when squeezed and by −21 meV when stretched, so its dE/d ln V is −1.08 eV and its dE/dP is 7.9 meV per GPa."]}, "run_times": {"this_calculation": ["The learned potential PET-OMat, finite-difference Hessian to precondition DFT's relaxation, 7 runs (12 atoms): 12 to 16 s each on 4 vCPUs (AMD EPYC), summing to 93 s.", "VASP, AM05 relaxation in a fixed cell, 7 runs (12 atoms, 300 k-points): from 3.7 min (3 steps) to 6.6 min (2 steps) on 16 vCPUs, summing to 36 min.", "VASP, AM05 single point with band energies, 3 runs (12 atoms, 72 k-points, bands at 97 k-points): 2.2 to 2.7 min each on 16 vCPUs, summing to 7.2 min.", "Together these used 12 vCPU-hours."]}}